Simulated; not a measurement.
{"formula": "Rb2CuNi3F12", "space_group": "R-3m", "property": "relaxed structure and formation energy", "method": {"name": "r²SCAN+U (U = 2.4 eV on Ni)", "program": "dft", "known_error": "On oxides and halides with a U in our tests, it missed measured formation enthalpies by 0.03 eV per atom and volumes by 1% on average. Its competing phases and elements may have used any of our builds. Put on one zero, their energies agreed within 0.13 meV per atom in nine of ten, but about one magnetic run in fifty ended in another state."}, "notes": ["A learned potential took the relaxation's first steps, and DFT finished it. No distortion of lower symmetry was looked for, except any that an order of spins or orbitals brings, so the crystal may be unstable against one.", "The hull is built from a list of measured and predicted phases of these elements, in the same method. Most of those were relaxed by a learned potential and then loosely by DFT, which in a few left the potential's cell as it was.", "The energies of the metals with a U, and of O₂, F₂ and Cl₂, each have a shift that is fitted to measured formation enthalpies.", "In our tests on fluorides of Cr and Co, the method favoured the metal's higher valence by about 0.2 eV per metal atom, which bears on the energy above the hull.", "A label such as F1 counts that element's sites, in the structure's order.", "The formation energy is relative to bcc Rb, fcc Cu, Ni's fitted energy and F₂'s fitted energy.", "Our list of phases has no other structure of this formula, so none was compared.", "r²SCAN+U can choose the wrong magnetic order, or give one to a crystal that really has none."], "caution": "Some of these results are doubtful; see the notes after them.", "structure": {"cell": {"a": 7.071, "c": 17.774}, "sites": [["Rb", "6c", 0, 0, 0.3749], ["Cu", "3a", 0, 0, 0], ["Ni", "9d", 0.5, 0, 0.5], ["F", "18h", 0.1286, 0.8714, 0.9414], ["F", "18h", 0.1307, 0.8693, 0.1917]], "relaxed_in": "r²SCAN+U (U = 2.4 eV on Ni)", "before_relaxation": {"source": "a calculated one from the Alexandria database", "space_group": "R-3m", "cell": {"a": 7.178, "c": 17.971}, "sites": [["Rb", "6c", 0, 0, 0.3776], ["Cu", "3a", 0, 0, 0], ["Ni", "9d", 0.5, 0, 0.5], ["F", "18h", 0.1302, 0.8698, 0.9429], ["F", "18h", 0.132, 0.868, 0.1922]]}}, "values": {"formation_energy_eV_per_atom": -2.312, "energy_above_hull_meV_per_atom": 1, "band_gap_eV": 0.0, "states_at_fermi_level_per_eV_per_atom": 0.03, "unenhanced_sommerfeld_coefficient_mJ_per_K2_per_mol_of_atoms": 0.07, "density_g_per_cm3": 4.13, "volume_Å3_per_atom": 14.25, "magnetic_order": "ferrimagnetic", "kind_of_order_is_decided_in_this_method": true, "net_moment_μB_per_formula_unit": 3.0, "dimensions_of_bonding": 3, "is_polar": false, "nearest_neighbours_Å": {"Cu–F": 1.89, "Ni–F": 1.91, "Rb–F": 3.05}, "neighbours": {"Rb": "6 F (3 at 3.05 and 3 at 3.08 Å) [RbF₆ octahedron; 12 more F at 3.58 to 3.64 Å]", "Cu": "6 F at 1.89 Å [CuF₆ octahedron]", "Ni": "6 F (4 at 1.91 and 2 at 1.98 Å) [NiF₆ octahedron, angles 86 to 94°]", "F1": "1 Cu at 1.89 Å, 1 Ni at 1.98 Å (Cu–F–Ni 137°) and 1 Rb at 3.08 Å", "F2": "2 Ni at 1.91 Å (135° apart) and 1 Rb at 3.05 Å"}, "shortest_distances_of_other_pairs_Å": {"Ni–Ni": 3.54, "Cu–Ni": 3.6}, "lowest_mixture_of_other_formulas": [{"formula": "RbCuNiF6", "space_group": "Imma", "share_of_atoms": 0.5, "formation_energy_eV_per_atom": -2.264, "structure_is_from": "Alexandria"}, {"formula": "NiF2", "space_group": "P4_2/mnm", "share_of_atoms": 0.25, "formation_energy_eV_per_atom": -2.309, "structure_is_from": "the Materials Project"}, {"formula": "Rb2NiF6", "space_group": "Fm-3m", "share_of_atoms": 0.25, "formation_energy_eV_per_atom": -2.417, "structure_is_from": "the Materials Project"}], "energy_above_that_mixture_meV_per_atom": 1}, "notes_on_the_results": {"notes": ["The states at the Fermi level are averaged over about 0.1 eV. Its bands overlap so little that this average may be what gives it most of them, so they and the Sommerfeld coefficient are only rough.", "Through its 6 F, Cu shares corners with 6 Ni. Through its 6 F, Ni shares corners with 2 Cu and 4 Ni (Ni–F–Ni 135°). That count leaves out Rb.", "The relaxed crystal is itself among the listed phases, one from Alexandria.", "Occupations of the d shells' natural orbitals, out of 1 for each spin, with U = 2.4 eV on Ni: Ni, majority 1.00 × 3, 0.97, 0.85 and minority 1.00 × 3, 0.15, 0.13.", "The electrons with a U may settle in several states, and this is the lowest that a search found in this cell.", "Any gap is under 0.05 eV, as the valence and conduction bands touch or nearly do. They are at most 0.01 eV apart.", "The crystal comes out as a metal with its U, which suits insulators: a U favours moments, and an order of charges or orbitals that would open a gap can be missed."]}, "run_times": {"relaxation_and_ground_state": ["The learned potential PET-OMat, first guess at the structure, which DFT may not use (18 atoms): 8 s on 4 vCPUs (AMD EPYC).", "r²SCAN+U single point, 7 runs (18 atoms): from 12 s (4×4×4 k-mesh, light settings) to 27 s (50 k-points, spin-polarised) on 4 vCPUs (Intel Xeon), summing to 2.2 min.", "r²SCAN+U single point, 8 runs (spin-polarised): from 10 s (18 atoms, 4×4×4 k-mesh, light settings) to 38 s (36 atoms, 32 k-points, light settings) on 16 vCPUs (Intel Xeon), summing to 3.1 min.", "r²SCAN+U search for the lowest filling of the orbitals, 2 runs (18 atoms, 2×2×2 k-mesh, spin-polarised, light settings): 16 to 56 s each on 4 vCPUs (Intel Xeon).", "r²SCAN+U relaxation, 2 runs (18 atoms, spin-polarised, 5 steps): 18 s (4×4×4 k-mesh) and 27 s (196 k-points) on 16 vCPUs (Intel Xeon).", "r²SCAN+U single point (18 atoms, 4×4×4 k-mesh, spin-polarised, light settings): 15 s on 16 vCPUs (Intel Xeon).", "r²SCAN+U single point with band energies, 6 runs (18 atoms, 196 k-points, spin-polarised): from 8 s (bands at 15 k-points) to 73 s (bands at 363 k-points) on 16 vCPUs, summing to 2.9 min.", "Together these used 2.1 vCPU-hours."]}}